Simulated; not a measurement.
{"formula": "ZnSnAs2", "space_group": "I-42d", "property": "the gap and the moments in HISS, a hybrid with two range separations", "method": {"name": "a middle-range hybrid, starting from the crystal as relaxed in r²SCAN+rVV10", "program": "dft", "run_in": "HISS", "in_general": "HISS has exact exchange only at middle range (Lucero et al., 2012). Spin–orbit coupling and zero-point motion are left out. Allowing for those, in our tests it usually beat HSE06 in main-group semiconductors above 1.5 eV (tetrahedral ones mostly within 0.3), copper and silver halides, and wide-gap ionic crystals, though there it stays too narrow. Narrower gaps were too wide, and transition-metal oxides' by up to 3 eV. The DFT code gives the levels and the moments, and our own scripts find the band edges among them.", "caveats": ["The authors of HISS fitted its three parameters partly to the band gaps of a small set of solids, and this crystal may have been among them."]}, "notes": ["The DFT code calculated the crystal as relaxed in r²SCAN+rVV10, with no atom moved, in HISS, which has exact exchange only at middle range, on PBE: at most 36%, where two electrons are 0.8 Å apart, and none where they meet or are far apart."], "values": {"band_gap_by_HISS_in_eV": 1.09, "excess_of_the_least_direct_gap_over_the_band_gap_by_HISS_in_eV": 0}, "structure": {"cell": {"a": 5.84, "c": 11.715}, "sites": [["Zn", "4a", 0, 0, 0], ["Sn", "4b", 0, 0, 0.5], ["As", "8d", 0.2262, 0.25, 0.125]], "relaxed_in": "r²SCAN+rVV10", "starting_structure": "a measured one from the Crystallography Open Database"}, "notes_on_the_results": {"notes": ["Band gap (HISS): 1.09 eV, direct, at Γ. r²SCAN+rVV10's own gap is 0.37 eV, and direct."]}, "run_times": {"this_calculation": ["HISS single point with band energies (8 atoms, 75 k-points, bands at 2 k-points): 2.2 min on 16 vCPUs (Intel Xeon)."]}}